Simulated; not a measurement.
{"formula": "Fe3NiAl4", "space_group": "P4/mmm", "property": "surface energy and work function", "of": {"face": "(0 0 1)", "terminations": ["Al, with Fe at 1.82 Å, Al at 3.64 Å, Fe at 5.46 Å, Al at 7.29 Å and Fe at 9.11 Å beneath it as cut", "Ni, with Al at 1.60 Å beneath it as cut"]}, "method": {"name": "r²SCAN on a slab", "program": "dft", "known_error": "In our r²SCAN tests on four faces of Fe and Ni, work functions were 0.25 to 1.0 eV too low, and Fe's mean surface energy matched measurement; other magnets' are untested."}, "notes": ["The slab was started in the crystal's magnetic order, and no other was tried at the face.", "The surface stress is rough: in our test on one face of a metal, it went from 0.8 to 1.9 N/m with the mesh and the thickness.", "The moments are sizes, for each element's outermost atoms, however deep those lie. Each is within a sphere whose radius is about 0.4 of its atom's shortest bond, so a change in that bond at the face changes the value by that alone.", "The cut breaks 56.2 Ni–Al (2.47 Å) bonds per nm², for the two new faces together.", "The slab's two sides differ, so its energy and stress are their means, and any pair of numbers is in the order of the terminations.", "The slab is bare and stoichiometric. A learned potential (PET-OMat) chose its cut and starting positions, from which r²SCAN relaxed it, with its middle held. A reconstruction may have been missed, and no other thickness was tried.", "The remaining notes are on the crystal's structure and ground state.", "r²SCAN puts the magnetic metals Cr, Fe and Co too low in energy beside many of their compounds, so one that has been made can seem unstable, most of all where that element is among its competing phases.", "r²SCAN can give a metal moments that are too large, or that the real one lacks, and can choose the wrong order."], "caution": "The crystal's structure or ground state is in some doubt; see the notes after the results.", "values": {"mean_surface_energy_J_per_m2": 2.65, "work_function_eV": [4.5, 4.58], "mean_tensile_surface_stress_averaged_over_directions_N_per_m": 2.6, "outer_atoms_move_out_from_slab_middle_A": [{"Al": 0.0}, {"Ni": -0.1}], "moment_within_spheres_of_topmost_atoms_μB": [{"Fe": 2.58}, {"Fe": 2.43}], "their_moment_within_spheres_in_the_crystal_μB": [{"Fe": 2.5}, {"Fe": 2.5}]}, "structure": {"cell": {"a": 2.669, "c": 14.122}, "sites": [["Fe", "1a", 0, 0, 0], ["Fe", "2g", 0, 0, 0.2581], ["Ni", "1b", 0, 0, 0.5], ["Al", "2h", 0.5, 0.5, 0.1291], ["Al", "2h", 0.5, 0.5, 0.387]], "relaxed_in": "r²SCAN", "starting_structure": "a calculated one from the Alexandria database", "slab": {"atoms": 8, "thickness_A": 14.1, "surface_cell": {"a": 2.67, "b": 2.67, "gamma": 90.0}}}, "ground_state": {"method": "r²SCAN", "program": "dft", "energy_above_hull_meV_per_atom": 28, "magnetic_order": "ferrimagnetic"}, "notes_on_the_results": {"notes": ["Another cut of this face gives 2.47 J/m², as the mean of its two sides.", "The remaining notes are on the crystal's structure and ground state.", "The crystal's relaxation moved far from the starting structure.", "Against the structure on which the magnetic orders were first compared, the lowest one's relaxation strains the crystal by up to 8.6%."]}, "run_times": {"this_property": ["The learned potential PET-OMat, first guess at the structure, which DFT may not use (8 atoms): 8 s on 4 vCPUs (AMD EPYC).", "The learned potential PET-OMat, screening and relaxations of candidate slabs, 4 runs (at most 96 atoms): from 26 s (1 face) to 3.2 min (15 faces) on 16 vCPUs (AMD EPYC), summing to 5.2 min.", "r²SCAN relaxation in a fixed cell, 5 runs (spin-polarised, cell with vacuum): from 9 s (8 atoms, 196 k-points, 5 steps) to 5.4 min (48 atoms, 42 k-points, 6 steps) on 16 vCPUs, summing to 11 min.", "r²SCAN single point, 6 runs (spin-polarised): from 13 s (8 atoms, 2,100 k-points) to 2.9 min (32 atoms, 84 k-points, cell with vacuum) on 16 vCPUs, summing to 7.2 min.", "r²SCAN single point, 2 runs (8 atoms, 441 k-points, spin-polarised, cell with vacuum): 54 to 59 s each on 4 vCPUs (Intel Xeon).", "Together these used 6.3 vCPU-hours.", "These runs were for 5 cuts of its faces together."]}}